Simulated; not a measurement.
{"series": "cyclo[CH(O)CH2CH2CHCHCH]* → cyclo[CH(O)CH2CHCHCHCH]* + H*, on the clean faces of conductors", "what_changes": "the face", "about": "These values are gathered from the members' own records, and the series may have further members that aren't given here. A pair of members is compared in the methods that have both. The methods disagree on it if two put it in opposite orders, each by more than any stated margin, and it's otherwise too close to tell if one is within that margin. Signs are counted likewise. A percentage is null where the mean size is within the margin. Agreement between methods doesn't show that they're right.", "quantities": [{"quantity": "the reaction's energy, in eV", "methods_and_checks": ["Plane-wave PAW DFT. rev-vdW-DF2 made the structures and vibrations, from starts that learned potentials proposed, and r²SCAN+rVV10, optB88-vdW and RPBE are single points on those structures. optB88-vdW is close kin to rev-vdW-DF2, so their agreement shows little, and RPBE has no dispersion, so it binds large fragments too weakly. A star marks what is adsorbed. Each fragment is alone in its cell on a clean face, where a film that grows is crowded and rough. Energies are electronic, with no zero-point energy unless they say so. Against 9 binding energies of H, O and small molecules on Ru, Rh and Ir, derived from measurements, the mean absolute error was 0.33 eV (29% of the mean size) in rev-vdW-DF2, 0.49 (43%) in r²SCAN+rVV10, 0.33 (29%) in optB88-vdW and 0.29 (25%) in RPBE. In rev-vdW-DF2, all of them were too strong. RPBE's error is mostly that of NH₃ and two alkanes, which it binds too weakly or not at all. In rev-vdW-DF2, 7 differences between them of over 0.2 eV (0.61 on average) were 25% off, and 100% had the right sign. So rev-vdW-DF2 missed our pass mark (0.2 eV and 25%, with differences under 50% off and 85% right in sign). Trends between faces are barely tested. No measured case had a halogen, a precursor or a large ligand, or was on Mo or a compound."], "members": [{"member": "Mo(110)", "rev-vdW-DF2": -0.57, "r²SCAN+rVV10": -0.68, "optB88-vdW": -0.55, "RPBE": -0.4}, {"member": "Rh(111)", "rev-vdW-DF2": -0.17, "r²SCAN+rVV10": -0.26, "optB88-vdW": -0.09, "RPBE": 0.0}, {"member": "Ru(10-15)", "rev-vdW-DF2": -0.49, "r²SCAN+rVV10": -0.59, "optB88-vdW": -0.41, "RPBE": -0.32}], "agreement": {"margin": 0.05, "all methods but RPBE": {"on_each_member's_sign": {"agree": 3, "disagree": 0}, "on_each_pair's_order": {"agree": 3, "disagree": 0}}, "all methods": {"on_each_member's_sign": {"agree": 2, "disagree": 0, "too_close_to_tell": 1}, "on_each_pair's_order": {"agree": 3, "disagree": 0}}, "r²SCAN+rVV10 against rev-vdW-DF2": {"on_each_member's_sign": {"agree": 3, "disagree": 0}, "on_each_pair's_order": {"agree": 3, "disagree": 0}, "mean_difference": -0.1, "mean_absolute_difference_as_percent_of_the_mean_size": 24.4, "mean_absolute_difference_in_changes_between_members_as_percent_of_their_mean_size": 5.0}, "optB88-vdW against rev-vdW-DF2": {"on_each_member's_sign": {"agree": 3, "disagree": 0}, "on_each_pair's_order": {"agree": 3, "disagree": 0}, "mean_difference": 0.06, "mean_absolute_difference_as_percent_of_the_mean_size": 14.6, "mean_absolute_difference_in_changes_between_members_as_percent_of_their_mean_size": 15.0}, "RPBE against rev-vdW-DF2": {"on_each_member's_sign": {"agree": 2, "disagree": 0, "too_close_to_tell": 1}, "on_each_pair's_order": {"agree": 3, "disagree": 0}, "mean_difference": 0.17, "mean_absolute_difference_as_percent_of_the_mean_size": 41.5, "mean_absolute_difference_in_changes_between_members_as_percent_of_their_mean_size": 0.0}}}, {"quantity": "the barrier, as the rise from the reactants to the highest of them, the top and the products, in eV", "methods_and_checks": ["Plane-wave PAW DFT. rev-vdW-DF2 made the structures and vibrations, from starts that learned potentials proposed, and r²SCAN+rVV10, optB88-vdW and RPBE are single points on those structures. optB88-vdW is close kin to rev-vdW-DF2, so their agreement shows little, and RPBE has no dispersion, so it binds large fragments too weakly. A star marks what is adsorbed. Each fragment is alone in its cell on a clean face, where a film that grows is crowded and rough. Energies are electronic, with no zero-point energy unless they say so. Against 15 barriers of small molecules on Ru, Rh, Ir and NiAl, derived from measurements (three are those of functionals that match molecular beams, one of them RPBE), the mean absolute error was 0.41 eV (46% of the mean size) in rev-vdW-DF2, 0.50 (55%) in r²SCAN+rVV10, 0.35 (39%) in optB88-vdW and 0.16 (18%) in RPBE. On average rev-vdW-DF2 put the 7 from the gas 0.56 eV (77%) too low, the 5 splittings on the surface 0.29 eV (31%) too low and the 3 recombinations 0.28 eV (22%) too high. In rev-vdW-DF2, 29 differences between them of over 0.2 eV (0.87 on average) were 58% off, and 86% had the right sign. So rev-vdW-DF2 missed our pass mark (0.2 eV and 25%, with differences under 50% off and 85% right in sign). RPBE met it. Trends between faces are barely tested. No measured case had a halogen, a precursor or a large ligand, or was on Mo or a silicide."], "members": [{"member": "Mo(110)", "rev-vdW-DF2": 0.22, "r²SCAN+rVV10": 0.24, "optB88-vdW": 0.26, "RPBE": 0.29}, {"member": "Rh(111)", "rev-vdW-DF2": 0.5, "r²SCAN+rVV10": 0.47, "optB88-vdW": 0.6, "RPBE": 0.67}, {"member": "Ru(10-15)", "rev-vdW-DF2": 0.21, "r²SCAN+rVV10": 0.22, "optB88-vdW": 0.3, "RPBE": 0.31}], "agreement": {"margin": 0.05, "all methods but RPBE": {"on_each_member's_sign": {"agree": 3, "disagree": 0}, "on_each_pair's_order": {"agree": 2, "disagree": 0, "too_close_to_tell": 1}}, "all methods": {"on_each_member's_sign": {"agree": 3, "disagree": 0}, "on_each_pair's_order": {"agree": 2, "disagree": 0, "too_close_to_tell": 1}}, "r²SCAN+rVV10 against rev-vdW-DF2": {"on_each_member's_sign": {"agree": 3, "disagree": 0}, "on_each_pair's_order": {"agree": 2, "disagree": 0, "too_close_to_tell": 1}, "mean_difference": 0.0, "mean_absolute_difference_as_percent_of_the_mean_size": 6.5, "mean_absolute_difference_in_changes_between_members_as_percent_of_their_mean_size": 17.2}, "optB88-vdW against rev-vdW-DF2": {"on_each_member's_sign": {"agree": 3, "disagree": 0}, "on_each_pair's_order": {"agree": 2, "disagree": 0, "too_close_to_tell": 1}, "mean_difference": 0.0767, "mean_absolute_difference_as_percent_of_the_mean_size": 24.7, "mean_absolute_difference_in_changes_between_members_as_percent_of_their_mean_size": 20.7}, "RPBE against rev-vdW-DF2": {"on_each_member's_sign": {"agree": 3, "disagree": 0}, "on_each_pair's_order": {"agree": 2, "disagree": 0, "too_close_to_tell": 1}, "mean_difference": 0.113, "mean_absolute_difference_as_percent_of_the_mean_size": 36.6, "mean_absolute_difference_in_changes_between_members_as_percent_of_their_mean_size": 34.5}}}]}